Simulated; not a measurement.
{"series": "Selective deposition: a molecule's loss from a layer of BuSH [butanethiol] on bare Ru(0001), by each co-reactant", "what_changes": "the co-reactant", "about": "These values are gathered from the members' own records, and the series may have further members that aren't given here. A pair of members is compared in the methods that have both. The methods disagree on it if two put it in opposite orders, each by more than any stated margin, and it's otherwise too close to tell if one is within that margin. Signs are counted likewise. A percentage is null where the mean size is within the margin. Agreement between methods doesn't show that they're right.", "quantities": [{"quantity": "the energy of the fastest reaction's top, from the reactants, in eV", "methods_and_checks": ["Each member is the first loss from one small, full layer, of a molecule from its better-held half (or of the nearest pairs, for a disulfide). A molecule's going back as it came is left out of the losses by heat. Which sorts were searched depends on what lies near those molecules, such as a proton of the face's, so a difference between members may be their packings' doing. A lower path, or another reaction altogether, may exist. Plane-wave PAW DFT on slabs in the DFT code. Learned potentials proposed the structures, r²SCAN+rVV10 converged them, and any other method is a single point on those. Energies have no zero-point terms. The fastest of the searched reactions is taken for each member, by transition-state theory at 250 °C and 10 Pa, so its sort can change along the series. No rate can exceed the gas's collisions with a site. A star marks what is bound to the surface, and an amorphous face is one small patch, whose sites may not be typical. A product can fall back until its by-product leaves, or until a further step uses it up, which is assumed to take a second. An H atom that splits off an arriving molecule on a metal is assumed not to return. This method's transition states missed our check against measurements: r²SCAN+rVV10 put 18 of 19, mostly of small molecules on silicon and metals, lower against the gas than experiments do, and was off by 0.38 eV on average (76% of their mean size, or 3.7 decades in a rate at 250 °C), and rev-vdW-DF2 by 0.30 eV (59%). A second check judged r²SCAN+rVV10's mean errors by pass marks that we fixed beforehand. Its measurements are mostly of small molecules, and its desorptions mostly of weakly bound ones, near 200 K. The 55 free-energy barriers to desorption from metals were 22% off, mostly too high, which passes, but is no better than guessing one value for all (rev-vdW-DF2 was 30% off, mostly too low, and misses). Without Au and Ag r²SCAN+rVV10's error is 32%, which would miss. The 31 on bare oxides and graphite were 18% off, which passes (rev-vdW-DF2 was 29% off, and misses). The 20 prefactors of desorption were 1.5 decades off, mostly too high, which only just passes, but is no better than guessing one value for all. The 16 free-energy barriers to a first reaction on metals were 26% off, mostly too low, which misses (rev-vdW-DF2 was 26% off, mostly too low, and misses). The 14 free-energy barriers to a layer's decomposition on metals were 51% off, mostly too high, which misses, and is no better than guessing one value for all (rev-vdW-DF2 was 50% off, and misses). The worst was four times too high, in a perfect layer that left its fragments no free site, and 3 more layers gave no value. The 10 chances that a precursor reacts at a collision were 4.2 decades off, too high in 8, which misses, and is no better than guessing one value for all (rev-vdW-DF2 was 4.0 decades off, too high in 8, and misses). About half of those references are our estimates from the dose that saturates a face, whereas the calculation is for its best site. The 12 chances that H₂ or CH₄ reacts at a collision with a metal were 1.6 decades off, too high in 12, which passes (rev-vdW-DF2 was 1.0 decades off, too high in 10, and passes). The 43 full layers' densities were 27% off, which misses. On metals the outcome was right for 42 of 43 molecules that react on heating, and 18 of 27 that leave whole, which misses. Another 5 of its slowest cases hadn't ended. No rate was checked for a precursor of Mo, Ru or Hf, on a native oxide, or for any precursor on a layer. These are calculated steps on ideal slabs, and no forecast of whether or where a film grows, even where the methods agree. A rule that we built on such steps called 22 of 50 published cases of selective deposition rightly (44%), where always saying “no selectivity” gets 25."], "members": [{"member": "H₂ [hydrogen]", "note": "C₄H₉S* + H₂ → BuSH + H*. Another proposed path, which might be lower, came to nothing in DFT. A stretch of its way has no located saddle, and a higher one may lie there. Its saddle is very loose, or another motion's. In r²SCAN+rVV10 its products lie 0.89 eV above that top, which can matter more to its rate. Its cell is the wider one. The layer is crowded, in that its weakest molecule gains 1.0 eV less than a lone one in r²SCAN+rVV10. Any one molecule's loss can relieve that, so a fast loss may only thin the layer.", "r²SCAN+rVV10": 0.68, "rev-vdW-DF2": 0.72, "optB88-vdW": 0.76}, {"member": "NH₃ [ammonia]", "note": "C₄H₉S* + NH₃ → BuSH + NH₂*. A stretch of its way has no located saddle, and a higher one may lie there. In r²SCAN+rVV10 its products lie 0.55 eV above that top, which can matter more to its rate. Its cell is the wider one. The face has rearranged under the bound molecule, in that 1 of its Ru–S bonds parted. The binding includes that, and no barrier to it was searched for. The layer is crowded, in that its weakest molecule gains 1.0 eV less than a lone one in r²SCAN+rVV10. Any one molecule's loss can relieve that, so a fast loss may only thin the layer.", "r²SCAN+rVV10": 1.25, "rev-vdW-DF2": 1.32, "optB88-vdW": 1.31}]}, {"quantity": "the fastest reaction's effective free-energy barrier G at 250 °C and 10 Pa, in eV, such that its rate for a site is (kT/h) exp(−G/kT)", "methods_and_checks": ["Each member is the first loss from one small, full layer, of a molecule from its better-held half (or of the nearest pairs, for a disulfide). A molecule's going back as it came is left out of the losses by heat. Which sorts were searched depends on what lies near those molecules, such as a proton of the face's, so a difference between members may be their packings' doing. A lower path, or another reaction altogether, may exist. Plane-wave PAW DFT on slabs in the DFT code. Learned potentials proposed the structures, r²SCAN+rVV10 converged them, and any other method is a single point on those. Energies have no zero-point terms. The fastest of the searched reactions is taken for each member, by transition-state theory at 250 °C and 10 Pa, so its sort can change along the series. No rate can exceed the gas's collisions with a site. A star marks what is bound to the surface, and an amorphous face is one small patch, whose sites may not be typical. A product can fall back until its by-product leaves, or until a further step uses it up, which is assumed to take a second. An H atom that splits off an arriving molecule on a metal is assumed not to return. This method's transition states missed our check against measurements: r²SCAN+rVV10 put 18 of 19, mostly of small molecules on silicon and metals, lower against the gas than experiments do, and was off by 0.38 eV on average (76% of their mean size, or 3.7 decades in a rate at 250 °C), and rev-vdW-DF2 by 0.30 eV (59%). A second check judged r²SCAN+rVV10's mean errors by pass marks that we fixed beforehand. Its measurements are mostly of small molecules, and its desorptions mostly of weakly bound ones, near 200 K. The 55 free-energy barriers to desorption from metals were 22% off, mostly too high, which passes, but is no better than guessing one value for all (rev-vdW-DF2 was 30% off, mostly too low, and misses). Without Au and Ag r²SCAN+rVV10's error is 32%, which would miss. The 31 on bare oxides and graphite were 18% off, which passes (rev-vdW-DF2 was 29% off, and misses). The 20 prefactors of desorption were 1.5 decades off, mostly too high, which only just passes, but is no better than guessing one value for all. The 16 free-energy barriers to a first reaction on metals were 26% off, mostly too low, which misses (rev-vdW-DF2 was 26% off, mostly too low, and misses). The 14 free-energy barriers to a layer's decomposition on metals were 51% off, mostly too high, which misses, and is no better than guessing one value for all (rev-vdW-DF2 was 50% off, and misses). The worst was four times too high, in a perfect layer that left its fragments no free site, and 3 more layers gave no value. The 10 chances that a precursor reacts at a collision were 4.2 decades off, too high in 8, which misses, and is no better than guessing one value for all (rev-vdW-DF2 was 4.0 decades off, too high in 8, and misses). About half of those references are our estimates from the dose that saturates a face, whereas the calculation is for its best site. The 12 chances that H₂ or CH₄ reacts at a collision with a metal were 1.6 decades off, too high in 12, which passes (rev-vdW-DF2 was 1.0 decades off, too high in 10, and passes). The 43 full layers' densities were 27% off, which misses. On metals the outcome was right for 42 of 43 molecules that react on heating, and 18 of 27 that leave whole, which misses. Another 5 of its slowest cases hadn't ended. No rate was checked for a precursor of Mo, Ru or Hf, on a native oxide, or for any precursor on a layer. These are calculated steps on ideal slabs, and no forecast of whether or where a film grows, even where the methods agree. A rule that we built on such steps called 22 of 50 published cases of selective deposition rightly (44%), where always saying “no selectivity” gets 25."], "members": [{"member": "H₂ [hydrogen]", "note": "C₄H₉S* + H₂ → BuSH + H*. Another proposed path, which might be lower, came to nothing in DFT. A stretch of its way has no located saddle, and a higher one may lie there. Its saddle is very loose, or another motion's. In r²SCAN+rVV10 its products lie 0.89 eV above that top, which can matter more to its rate. In r²SCAN+rVV10 that rate is 10^-6.2 s⁻¹. Its cell is the wider one. The layer is crowded, in that its weakest molecule gains 1.0 eV less than a lone one in r²SCAN+rVV10. Any one molecule's loss can relieve that, so a fast loss may only thin the layer.", "r²SCAN+rVV10": 2.0, "rev-vdW-DF2": 1.92, "optB88-vdW": 2.17}, {"member": "NH₃ [ammonia]", "note": "C₄H₉S* + NH₃ → BuSH + NH₂*. A stretch of its way has no located saddle, and a higher one may lie there. In r²SCAN+rVV10 its products lie 0.55 eV above that top, which can matter more to its rate. In r²SCAN+rVV10 that rate is 10^-10.7 s⁻¹. Its cell is the wider one. The face has rearranged under the bound molecule, in that 1 of its Ru–S bonds parted. The binding includes that, and no barrier to it was searched for. The layer is crowded, in that its weakest molecule gains 1.0 eV less than a lone one in r²SCAN+rVV10. Any one molecule's loss can relieve that, so a fast loss may only thin the layer.", "r²SCAN+rVV10": 2.47, "rev-vdW-DF2": 2.53, "optB88-vdW": 2.52}]}, {"quantity": "the fastest reaction's barrier from the bound molecule, in eV", "methods_and_checks": ["Each member is the first loss from one small, full layer, of a molecule from its better-held half (or of the nearest pairs, for a disulfide). A molecule's going back as it came is left out of the losses by heat. Which sorts were searched depends on what lies near those molecules, such as a proton of the face's, so a difference between members may be their packings' doing. A lower path, or another reaction altogether, may exist. Plane-wave PAW DFT on slabs in the DFT code. Learned potentials proposed the structures, r²SCAN+rVV10 converged them, and any other method is a single point on those. Energies have no zero-point terms. The fastest of the searched reactions is taken for each member, by transition-state theory at 250 °C and 10 Pa, so its sort can change along the series. No rate can exceed the gas's collisions with a site. A star marks what is bound to the surface, and an amorphous face is one small patch, whose sites may not be typical. A product can fall back until its by-product leaves, or until a further step uses it up, which is assumed to take a second. An H atom that splits off an arriving molecule on a metal is assumed not to return. This method's transition states missed our check against measurements: r²SCAN+rVV10 put 18 of 19, mostly of small molecules on silicon and metals, lower against the gas than experiments do, and was off by 0.38 eV on average (76% of their mean size, or 3.7 decades in a rate at 250 °C), and rev-vdW-DF2 by 0.30 eV (59%). A second check judged r²SCAN+rVV10's mean errors by pass marks that we fixed beforehand. Its measurements are mostly of small molecules, and its desorptions mostly of weakly bound ones, near 200 K. The 55 free-energy barriers to desorption from metals were 22% off, mostly too high, which passes, but is no better than guessing one value for all (rev-vdW-DF2 was 30% off, mostly too low, and misses). Without Au and Ag r²SCAN+rVV10's error is 32%, which would miss. The 31 on bare oxides and graphite were 18% off, which passes (rev-vdW-DF2 was 29% off, and misses). The 20 prefactors of desorption were 1.5 decades off, mostly too high, which only just passes, but is no better than guessing one value for all. The 16 free-energy barriers to a first reaction on metals were 26% off, mostly too low, which misses (rev-vdW-DF2 was 26% off, mostly too low, and misses). The 14 free-energy barriers to a layer's decomposition on metals were 51% off, mostly too high, which misses, and is no better than guessing one value for all (rev-vdW-DF2 was 50% off, and misses). The worst was four times too high, in a perfect layer that left its fragments no free site, and 3 more layers gave no value. The 10 chances that a precursor reacts at a collision were 4.2 decades off, too high in 8, which misses, and is no better than guessing one value for all (rev-vdW-DF2 was 4.0 decades off, too high in 8, and misses). About half of those references are our estimates from the dose that saturates a face, whereas the calculation is for its best site. The 12 chances that H₂ or CH₄ reacts at a collision with a metal were 1.6 decades off, too high in 12, which passes (rev-vdW-DF2 was 1.0 decades off, too high in 10, and passes). The 43 full layers' densities were 27% off, which misses. On metals the outcome was right for 42 of 43 molecules that react on heating, and 18 of 27 that leave whole, which misses. Another 5 of its slowest cases hadn't ended. No rate was checked for a precursor of Mo, Ru or Hf, on a native oxide, or for any precursor on a layer. These are calculated steps on ideal slabs, and no forecast of whether or where a film grows, even where the methods agree. A rule that we built on such steps called 22 of 50 published cases of selective deposition rightly (44%), where always saying “no selectivity” gets 25."], "members": [{"member": "NH₃ [ammonia]", "note": "C₄H₉S* + NH₃ → BuSH + NH₂*. A stretch of its way has no located saddle, and a higher one may lie there. In r²SCAN+rVV10 its products lie 0.55 eV above that top, which can matter more to its rate. Its cell is the wider one. The face has rearranged under the bound molecule, in that 1 of its Ru–S bonds parted. The binding includes that, and no barrier to it was searched for. The layer is crowded, in that its weakest molecule gains 1.0 eV less than a lone one in r²SCAN+rVV10. Any one molecule's loss can relieve that, so a fast loss may only thin the layer.", "r²SCAN+rVV10": 1.38, "rev-vdW-DF2": 1.31, "optB88-vdW": 1.31}]}]}